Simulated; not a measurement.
{"formula": "Cr2Ti3V(PO4)6", "space_group": "P1", "property": "refractive index and optical absorption", "method": {"name": "r²SCAN+U by independent particles, moved to HSE06's gap, without excitons, local fields, phonons or spin–orbit coupling", "program": "dft", "known_error": "We have no test on magnets, and in our tests on 54 other crystals with direct gaps over 1.2 eV, it missed the refractive index measured below the gap by 3% on average."}, "notes": ["HSE06 can hold up moments and open a false gap in a compound that is really a metal, as many with one d electron or a mixed valence are.", "The onsets share the error of HSE06's gap. In our tests on 44 magnetic insulators of 3d metals, HSE06 missed the measured gap, mostly an edge of absorption, by 0.7 eV on average, and was usually too wide.", "Coordinates of k are in the reciprocal axes of the conventional cell.", "The remaining notes are on the crystal's structure and ground state.", "In our tests on oxides, the gap in r²SCAN with a U missed measured ones by 0.5 eV on average, and was about as often too wide as too narrow.", "r²SCAN+U can choose the wrong magnetic order, or give one to a crystal that really has none.", "With a U, an order of the d orbitals can distort a crystal far more than it really does."], "caution": "Some of these results are doubtful; see the notes after them.", "values": {"refractive_index_at_long_wavelengths": 1.87, "electronic_permittivity": 3.5, "refractive_index_at_589_nm": 1.76, "refractive_index_at_589_nm_by_polarisation": {"at 35° from b": 1.71, "at 39° from a": 1.75, "at 16° from c": 1.81}, "birefringence_at_long_wavelengths": 0.151, "birefringence_at_589_nm": 0.094, "abbe_number": null, "onset_of_direct_absorption_at_1_per_μm_eV": 1.64, "onset_above_band_gap_eV": 0.0, "onset_of_direct_absorption_at_10_per_μm_eV": 1.66, "direct_absorption_at_589_nm_per_μm": 0.85, "efficiency_of_an_ideal_solar_cell_0.5_μm_thick_by_direct_absorption_percent": 22.1}, "structure": {"cell": {"a": 8.438, "b": 8.452, "c": 8.61, "alpha": 118.25, "beta": 91.67, "gamma": 119.09}, "sites": [["Cr", "1a", 0, 0, 0], ["Cr", "1a", 0.4971, 0.0002, 0.4999], ["Ti", "1a", 0.1375, 0.7146, 0.8584], ["Ti", "1a", 0.3534, 0.2955, 0.6479], ["Ti", "1a", 0.6427, 0.7072, 0.3529], ["V", "1a", 0.8591, 0.2839, 0.1389], ["P", "1a", 0.0442, 0.7938, 0.2545], ["P", "1a", 0.2495, 0.5169, 0.4633], ["P", "1a", 0.4531, 0.2119, 0.963], ["P", "1a", 0.5486, 0.7935, 0.0381], ["P", "1a", 0.7423, 0.48, 0.5309], ["P", "1a", 0.95, 0.2049, 0.7476], ["O", "1a", 0.0078, 0.5759, 0.1897], ["O", "1a", 0.0476, 0.8303, 0.0948], ["O", "1a", 0.0892, 0.3352, 0.2734], ["O", "1a", 0.1112, 0.1914, 0.6764], ["O", "1a", 0.1949, 0.6385, 0.6192], ["O", "1a", 0.2404, 0.9746, 0.4173], ["O", "1a", 0.2574, 0.0418, 0.954], ["O", "1a", 0.3204, 0.4029, 0.5113], ["O", "1a", 0.3908, 0.8234, 0.0077], ["O", "1a", 0.4119, 0.6885, 0.436], ["O", "1a", 0.4264, 0.1872, 0.7737], ["O", "1a", 0.4965, 0.5695, 0.8767], ["O", "1a", 0.5048, 0.4361, 0.1228], ["O", "1a", 0.5726, 0.8168, 0.2268], ["O", "1a", 0.5801, 0.3094, 0.5598], ["O", "1a", 0.6117, 0.182, 0.991], ["O", "1a", 0.6702, 0.595, 0.4855], ["O", "1a", 0.745, 0.9641, 0.0482], ["O", "1a", 0.7538, 0.0229, 0.5844], ["O", "1a", 0.7936, 0.3574, 0.3729], ["O", "1a", 0.8854, 0.8124, 0.3268], ["O", "1a", 0.9029, 0.661, 0.7203], ["O", "1a", 0.9495, 0.1693, 0.9074], ["O", "1a", 0.9818, 0.4206, 0.8112]], "relaxed_in": "r²SCAN+U (U = 1 eV on Cr, 1.4 eV on Ti and 1 eV on V)", "starting_structure": "a calculated one from the Materials Project"}, "ground_state": {"method": "r²SCAN+U", "program": "dft", "energy_above_hull_meV_per_atom": 35, "magnetic_order": "ferrimagnetic", "kind_of_order_is_decided_in_this_method": false}, "notes_on_the_results": {"notes": ["Every transition is moved up by 0.83 eV, which makes the least direct gap 1.64 eV, as in HSE06. That is also its band gap.", "The transition across r²SCAN+U's least direct gap, at the zone-boundary point k = (0, 0.5, 0), is weak: its Kane energy 2|p|²/m is 0.01 eV, as a mean over polarisations. No transition at that point up to 3.0 eV higher has a mean Kane energy of 1 eV. But absorption is strong just above that gap, so the transition across the least direct gap doesn't describe the edge.", "Some polarisation reaches 1 per μm at 1.64 eV, and at 1.92 eV all of them do, a spread of 0.28 eV. The first polarisation lies at 37° from a and the last at 31° from a, 35° apart. In between, the strongest absorption falls back to 0.79 per μm, at 1.86 eV.", "Up to 9 eV, the mean ε₂, smoothed by 0.1 eV, has peaks of 0.45 at 2.9 eV, 2.5 at 5.0 eV, 2.1 at 6.9 eV and 2.2 at 8.1 eV.", "Light of 589 nm lies above the direct gap, so the index there is the real part of a complex one, which we haven't tested and which can change fast with the wavelength. The mean index rises by 0.0635 from 656 to 486 nm, for an Abbe number of 12.0, which doesn't count, since the crystal absorbs at or near those wavelengths.", "Sunlight (AM1.5G) offers 24.4 mA/cm² above the band gap of 1.64 eV, of which a film 500 nm thick on a mirror, with no reflection at its front, absorbs 18.0. With only the radiative loss of a perfect absorber with that gap, a film's efficiency would be 22.1%. That is as uncertain as the absorption near the edge.", "The shift exceeds the gap that it corrects, so the strength of the absorption near the edge is uncertain. Where that absorption is strong, the index is uncertain too, even at long wavelengths. In a magnet one shift for all transitions is crude, and those within an ion's own shell, which colour many such crystals, are missing.", "The remaining notes are on the crystal's structure and ground state.", "The crystal's relaxation began in space group R3 with 36 atoms in the primitive cell, and didn't keep that symmetry.", "The magnetic order is undecided, since the lowest states are too close to rank with confidence."]}, "run_times": {"this_property": ["HSE06 single point with band energies (36 atoms, 3×3×3 k-mesh, bands at 10 k-points, spin-polarised): 3.1 min on 32 vCPUs (AMD EPYC).", "r²SCAN+U single point with independent-particle optics (36 atoms, 144 k-points, 36-point k-mesh for the optics, 258 bands, k·p interpolation between the k-points, spin-polarised): 4.8 min on 16 vCPUs (AMD EPYC).", "r²SCAN+U single point with independent-particle optics (36 atoms, 144 k-points, 1 k-point for the optics, 75 empty bands, spin-polarised): 9.6 min on 16 vCPUs (AMD EPYC).", "Together these used 5.5 vCPU-hours."]}}